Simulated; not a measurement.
{"formula": "Li2SnTeO6", "space_group": "Pnn2", "property": "electronic permittivity and Born charges", "method": {"name": "HSE06 perturbation theory, with the ions held, on the structure from r²SCAN", "program": "dft", "known_error": "In our tests of HSE06 on 19 crystals without moments, the electronic permittivity was typically 2% from the measured one, and at worst 35% too low."}, "notes": ["The indices and the reflectance, at normal incidence, hold well below the gap and above the vibrations, and the polarisability is by Clausius and Mossotti's relation. A single permittivity is a mean over directions, and the single index and the reflectance follow from the mean electronic permittivity. The principal indices are listed lowest first, and the birefringence is their spread.", "Tensors have x along a and y in the plane of a and b, and a Born tensor is that of the atom at its site's listed position, with a row for each direction of the field. An element's sites are numbered in the structure's order.", "The structure's stability wasn't tested in HSE06.", "The values leave out spin–orbit coupling.", "The remaining notes are on the crystal's structure and ground state.", "The gap in r²SCAN is typically 20 to 30% too narrow, by our tests."], "caution": "The crystal's structure or ground state is in some doubt; see the notes after the results.", "values": {"electronic_permittivity": 3.41, "refractive_index": 1.85, "principal_refractive_indices": [1.77, 1.874, 1.892], "birefringence": 0.122, "reflectance_below_the_gap": 0.088, "electronic_polarisability_Å3_per_formula_unit": 11.6, "electronic_permittivity_tensor": [[3.13, 0, 0], [0, 3.58, 0], [0, 0, 3.51]], "born_charges_e": [{"site": "Li1", "mean": 1.15, "tensor": [[1.13, 0.04, 0], [-0.01, 1.18, 0], [0, 0, 1.13]]}, {"site": "Li2", "mean": 1.2, "tensor": [[1.24, -0.01, 0], [0.06, 1.25, 0], [0, 0, 1.11]]}, {"site": "Sn", "mean": 4.15, "tensor": [[3.56, 0.45, 0], [0, 4.45, 0], [0, 0, 4.43]]}, {"site": "Te", "mean": 5.01, "tensor": [[4.41, 0.49, 0], [0.05, 5.28, 0], [0, 0, 5.34]]}, {"site": "O1", "mean": -1.88, "tensor": [[-1.54, 0.23, -0.18], [0.18, -2.29, -0.32], [-0.15, -0.31, -1.81]]}, {"site": "O2", "mean": -1.86, "tensor": [[-1.5, 0.08, 0.25], [-0.01, -2.15, 0.47], [0.24, 0.4, -1.95]]}, {"site": "O3", "mean": -2.01, "tensor": [[-2.13, 0.1, 0.95], [0.05, -1.64, -0.08], [0.92, -0.12, -2.25]]}]}, "structure": {"cell": {"a": 4.915, "b": 5.208, "c": 8.541}, "sites": [["Li", "2a", 0, 0, 0], ["Li", "2b", 0, 0.5, 0.3814], ["Sn", "2a", 0, 0, 0.5929], ["Te", "2b", 0, 0.5, 0.7837], ["O", "4c", 0.208, 0.1886, 0.7765], ["O", "4c", 0.2069, 0.6615, 0.6152], ["O", "4c", 0.266, 0.1601, 0.4362]], "relaxed_in": "r²SCAN", "starting_structure": "a measured one from the Crystallography Open Database"}, "ground_state": {"method": "r²SCAN", "program": "dft", "energy_above_hull_meV_per_atom": 0, "magnetic_order": "none"}, "notes_on_the_results": {"notes": ["The remaining notes are on the crystal's structure and ground state.", "The crystal's relaxation moved far from the starting structure."]}, "run_times": {"this_property": ["HSE06 single point (20 atoms, 18 k-points): 8 s on 16 vCPUs (AMD EPYC).", "HSE06 DFPT permittivity and Born charges with their ground state (20 atoms, 18 k-points, further k-points of its own for the field's response): 44 s on 16 vCPUs (AMD EPYC).", "Together these used 14 vCPU-minutes."]}}